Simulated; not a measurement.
{"formula": "BiHgN", "space_group": "P-1", "property": "lattice thermal conductivity", "of": {"temperature_K": 300}, "method": {"name": "harmonic phonons by finite displacements in r²SCAN+rVV10", "program": "Our DFT code for the forces and phonopy 4.13 for the interpolation, with our own scripts for the force constants and sums", "known_error": "In our tests of r²SCAN, 11 of 136 crystals with a measured structure had an imaginary mode, and in 7 crystals whose lowest mode was at 20i to 73i cm⁻¹, VASP's lay within 9 cm⁻¹ of it."}, "notes": ["The electrons are smeared by 0.15 eV, which weakens any anomaly that comes from the Fermi surface.", "In a metal an imaginary mode can depend on the functional: in our test on a compound without moments, one of about 70i cm⁻¹ in r²SCAN was a real 75 in PBEsol.", "The k-points can move a metal's low modes far: in our tests a denser mesh raised one by half in one metal, and made a large imaginary one real in another.", "Wavevectors q are in the reciprocal axes of the conventional cell.", "The vibrations are calculated without spin–orbit coupling, which can shift them with such heavy atoms."], "caution": "Some of these results are doubtful; see the notes after them.", "structure": {"cell": {"a": 3.345, "b": 9.539, "c": 11.54, "alpha": 80.81, "beta": 92.31, "gamma": 84.49}, "sites": [["Bi", "2i", -0.2078, 0.3354, 0.2781], ["Bi", "2i", 0.3312, 0.3454, 0.7722], ["Hg", "2i", 0.1153, 0.3407, 0.5223], ["Hg", "2i", 0.247, 0.3544, 0.035], ["N", "2i", 0.0224, 0.9971, 0.0477], ["N", "2i", 0.4781, 0.0031, 0.4523]], "relaxed_in": "r²SCAN+rVV10", "starting_structure": "a calculated one from the Alexandria database"}, "values": {"conductivity_W_per_m_K": null}, "ground_state": {"method": "r²SCAN+rVV10", "program": "our DFT code", "energy_above_hull_meV_per_atom": 128, "magnetic_order": "none"}, "notes_on_the_results": {"notes": ["No conductivity was calculated, since the Boltzmann equation needs every phonon to be real.", "The imaginary modes weren't calculated again with more k-points, although too few can make one where the bands are steep.", "There are imaginary modes at 8 of the 8 wavevectors that were calculated. The lowest calculated mode is 37i cm⁻¹ at q = (1/2, 0, 1/2). It has 88% of its kinetic energy on Bi and 12% on Hg, and moves the atoms mostly along a. Bi moves furthest. So the crystal, as calculated, would distort at 0 K, unless zero-point motion prevents it. Heat can make such a structure stable, which harmonic phonons can't show.", "The remaining notes are on the crystal's structure and ground state.", "The crystal's relaxation moved far from the starting structure.", "Spin–orbit coupling takes the ground state's density of states at the Fermi level from 0.17 to 0.26 per eV per atom."]}, "run_times": {"this_property": ["Our DFT code, r²SCAN+rVV10 single point, 163 runs: from 22 s (12 atoms, 192 k-points) to 94 s (24 atoms, 96 k-points) on 16 vCPUs, summing to 2.6 h.", "phonopy, phonon spectrum and thermal properties from given force constants (12 atoms): 2 s on 4 vCPUs (Intel Xeon).", "phonopy, phonon density of states from given force constants (12 atoms): 1 s on 4 vCPUs (Intel Xeon).", "Together these used 41 vCPU-hours."]}}